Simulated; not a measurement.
{"formula": "Na3SnSi3O9F", "space_group": "C2/m", "property": "phonon spectrum", "method": {"name": "harmonic phonons by finite displacements in r²SCAN", "program": "The DFT code for the forces and phonopy 4.13 for the interpolation, with our own scripts for the force constants and sums", "known_error": "In our tests of r²SCAN on insulators without moments, the highest optical frequency at Γ, without any longitudinal shift, was typically 1.3% from the measured one (91 crystals) and the entropy at 298 K 1.2% (62), with nine in ten within about 6 and 4%, but one soft polar mode was 30% too low."}, "notes": ["The force constants are from frozen waves at 6 distinct wavevectors, on a superlattice that is at least 13 Å across.", "The LO–TO splitting is from Born charges and ε∞ found by perturbation theory with r²SCAN.", "The optical frequencies at Γ are without the shift of the longitudinal modes.", "The sums over the modes are given whether or not the crystal survives to each temperature, and leave out anharmonicity and thermal expansion.", "An instability between the calculated wavevectors could be missed, as could a weak one to a uniform strain.", "The Debye temperature is that of a Debye spectrum with the same mean frequency, and can lie far from the usual one, which rests on the sound waves.", "The dispersion's lines are in the reciprocal axes of the conventional cell, and run from Γ up to the wave that doubles the primitive cell. A point with * is interpolated, which is least sure for the lowest branches, and can make a real mode imaginary. At ζ = 0 the longitudinal modes have their shift for that direction. Only the lowest and the highest modes are listed, and … stands for the rest.", "Wavevectors q are in the reciprocal axes of the conventional cell. After ≡ comes the shortest equivalent one.", "The values leave out spin–orbit coupling.", "The remaining notes are on the crystal's structure and ground state.", "The gap in r²SCAN is typically 20 to 30% too narrow, by our tests."], "structure": {"cell": {"a": 10.561, "b": 13.98, "c": 6.527, "beta": 111.78}, "sites": [["Na", "4i", 0.0112, 0, 0.7626], ["Na", "8j", 0.2423, 0.1356, 0.5796], ["Sn", "4g", 0, 0.2238, 0], ["Si", "4h", 0, 0.2856, 0.5], ["Si", "8j", 0.2023, 0.3895, 0.8986], ["O", "4i", 0.3421, 0, 0.0915], ["O", "8j", 0.051, 0.2227, 0.3387], ["O", "8j", 0.1287, 0.3539, 0.6405], ["O", "8j", 0.1347, 0.114, 0.0364], ["O", "8j", 0.1496, 0.3245, 0.0549], ["F", "4i", 0.1491, 0, 0.5693]], "relaxed_in": "r²SCAN", "starting_structure": "a measured one from the Crystallography Open Database"}, "values": {"has_imaginary_modes": false, "highest_frequency_cm-1": 1157, "optical_frequencies_at_gamma_cm-1": [58, 77, 88, 95, 97, 104, 111, 113, 127, 127, 137, 139, 145, 147, 151, 152, 162, 165, 170, 172, 174, 182, 191, 192, 212, 213, 218, 223, 223, 225, 229, 250, 258, 262, 272, 277, 278, 279, 281, 283, 292, 293, 300, 301, 303, 318, 319, 331, 335, 337, 350, 353, 361, 365, 370, 372, 372, 379, 417, 433, 441, 447, 454, 478, 502, 506, 518, 524, 525, 537, 542, 547, 555, 588, 594, 658, 669, 672, 725, 742, 779, 915, 916, 917, 936, 948, 953, 974, 987, 997, 998, 1004, 1031, 1034, 1045, 1051, 1077, 1102, 1112], "highest_longitudinal_frequency_at_gamma_cm-1": 1157, "frequencies_at_zone_boundary_cm-1": {"q = (1, 0, 0) ≡ (0, 1, 0)": [39, 52, 57, 72, 86, 103, 103, 109, 112, 115, 121, 122, 135, 135, 145, 148, 152, 152, 159, 161, 166, 172, 172, 173, 181, 182, 194, 204, 205, 208, 218, 225, 226, 227, 240, 243, 254, 259, 267, 273, 277, 288, 289, 295, 296, 302, 314, 317, 320, 323, 330, 334, 336, 345, 349, 357, 368, 370, 382, 386, 394, 410, 414, 439, 454, 464, 498, 507, 512, 523, 525, 525, 550, 552, 552, 554, 584, 586, 662, 672, 676, 729, 737, 783, 900, 904, 930, 942, 957, 971, 988, 991, 998, 999, 1011, 1016, 1041, 1043, 1051, 1098, 1111, 1148], "q = (1, 0, 1/2)": [42, 64, 86, 87, 89, 100, 103, 106, 115, 118, 119, 129, 132, 142, 143, 152, 158, 162, 163, 164, 179, 183, 187, 187, 200, 202, 206, 209, 211, 215, 216, 219, 224, 230, 238, 247, 254, 258, 263, 273, 276, 279, 280, 289, 298, 300, 302, 307, 310, 322, 323, 330, 339, 349, 352, 355, 356, 370, 376, 380, 383, 417, 423, 436, 460, 461, 495, 510, 514, 515, 524, 524, 528, 538, 555, 566, 570, 586, 672, 674, 680, 729, 736, 799, 898, 933, 934, 948, 957, 957, 964, 975, 992, 995, 1001, 1035, 1049, 1049, 1051, 1094, 1115, 1139], "q = (1/2, 1/2, 0)": [48, 63, 67, 71, 78, 89, 95, 104, 106, 119, 119, 126, 127, 134, 136, 142, 143, 151, 152, 163, 167, 172, 172, 181, 182, 185, 191, 206, 208, 211, 216, 225, 225, 246, 248, 258, 262, 265, 274, 278, 281, 282, 288, 291, 293, 302, 306, 315, 318, 323, 327, 330, 340, 340, 354, 362, 367, 373, 374, 378, 384, 402, 442, 446, 448, 460, 495, 496, 520, 521, 522, 530, 535, 543, 558, 559, 577, 600, 663, 667, 675, 725, 743, 781, 893, 916, 931, 943, 958, 978, 978, 988, 997, 1000, 1013, 1034, 1035, 1041, 1062, 1086, 1120, 1133], "q = (1/2, 1/2, 1/2)": [50, 52, 79, 89, 92, 96, 97, 103, 115, 122, 125, 126, 132, 137, 145, 150, 152, 158, 158, 166, 175, 180, 184, 188, 192, 193, 196, 216, 217, 218, 223, 230, 234, 238, 238, 249, 250, 254, 261, 272, 274, 278, 281, 286, 292, 300, 305, 310, 320, 323, 324, 335, 346, 349, 355, 359, 361, 371, 374, 377, 380, 408, 432, 442, 445, 458, 492, 494, 514, 520, 523, 528, 542, 544, 545, 554, 585, 586, 667, 668, 680, 727, 743, 795, 915, 919, 937, 945, 952, 961, 963, 979, 981, 995, 1008, 1046, 1051, 1054, 1070, 1082, 1116, 1123], "q = (0, 0, 1/2)": [59, 67, 72, 83, 88, 89, 90, 101, 112, 115, 119, 129, 129, 140, 141, 146, 153, 154, 156, 161, 165, 178, 180, 186, 202, 204, 205, 216, 217, 225, 226, 228, 229, 231, 240, 247, 250, 263, 265, 277, 279, 285, 289, 292, 292, 301, 304, 308, 312, 323, 324, 335, 338, 348, 358, 359, 363, 370, 372, 376, 382, 396, 422, 441, 454, 459, 492, 500, 511, 514, 525, 529, 534, 535, 554, 564, 580, 601, 653, 671, 683, 729, 750, 786, 910, 926, 939, 949, 954, 955, 957, 976, 995, 1000, 1006, 1039, 1044, 1061, 1084, 1096, 1103, 1106]}, "dispersion_cm-1": {"(ζ, 0, 0)": {"ζ = 0": [0, 0, 0, 58, 79, 88, 95, 97, 104, 111, 114, 127, 127, 137, 140, 145, 147, 151, "…", 1051, 1077, 1102, 1102, 1112], "ζ = 1/2*": [50, 60, 73, 74, 88, 90, 91, 95, 113, 116, 121, 127, 129, 130, 135, "…", 1050, 1052, 1100, 1108, 1131], "ζ = 1": [39, 52, 57, 72, 86, 103, 103, 109, 111, 115, 121, 122, 135, 135, 145, "…", 1043, 1051, 1098, 1111, 1148]}, "(0, ζ, 0)": {"ζ = 0": [0, 0, 0, 58, 77, 88, 95, 104, 106, 111, 113, 127, 133, 137, 139, 145, 147, "…", 1045, 1051, 1090, 1112, 1157], "ζ = 1/2*": [17, 34, 64, 69, 75, 85, 94, 100, 107, 117, 119, 126, 134, 134, 137, "…", 1048, 1048, 1100, 1106, 1153], "ζ = 1": [39, 52, 57, 72, 86, 103, 103, 109, 111, 115, 121, 122, 135, 135, 145, "…", 1043, 1051, 1098, 1111, 1148]}, "(0, 0, ζ)": {"ζ = 0": [0, 0, 0, 58, 77, 88, 95, 97, 104, 111, 113, 127, 127, 137, 139, 146, 147, 151, "…", 1051, 1077, 1097, 1102, 1112], "ζ = 1/4*": [38, 49, 74, 78, 83, 86, 92, 105, 106, 114, 116, 120, 128, 128, 135, "…", 1054, 1087, 1092, 1102, 1110], "ζ = 1/2": [59, 67, 72, 83, 88, 89, 90, 101, 112, 115, 119, 129, 129, 140, 141, "…", 1061, 1084, 1096, 1103, 1106]}}, "density_of_states": {"bin_width_cm-1": 100, "percent_of_modes": [7, 19, 19, 15, 6, 10, 3, 3, 0, 9, 6, 2]}, "mean_frequency_cm-1": 437, "mean_frequency_by_element_cm-1": {"Na": 195, "Sn": 215, "Si": 601, "O": 509, "F": 245}, "debye_temperature_of_the_mean_frequency_K": 839, "widest_gap_cm-1": 91, "branch_groups": [{"branches": 66, "range_cm-1": [0, 464], "kinetic_energy_percent": {"O": 45, "Na": 27, "Si": 11}}, {"branches": 12, "range_cm-1": [477, 602], "kinetic_energy_percent": {"O": 77, "Si": 19}}, {"branches": 3, "range_cm-1": [653, 683], "kinetic_energy_percent": {"O": 53, "Si": 46}}, {"branches": 1, "range_cm-1": [725, 729], "kinetic_energy_percent": {"Si": 63, "O": 37}}, {"branches": 1, "range_cm-1": [736, 750], "kinetic_energy_percent": {"Si": 61, "O": 39}}, {"branches": 1, "range_cm-1": [778, 799], "kinetic_energy_percent": {"Si": 76, "O": 24}}, {"branches": 18, "range_cm-1": [890, 1157], "kinetic_energy_percent": {"O": 71, "Si": 29}}], "zero_point_energy_meV_per_atom": 81.3, "vibrational_free_energy_meV_per_atom": {"50 K": 81, "100 K": 80, "200 K": 71, "298 K": 56, "600 K": -24, "1000 K": -184}, "vibrational_entropy_J_per_K_mol_atoms": {"50 K": 1.2, "100 K": 4.5, "200 K": 11.9, "298 K": 18.1, "600 K": 32.1, "1000 K": 43.9}, "isochoric_heat_capacity_J_per_K_mol_atoms": {"50 K": 2.7, "100 K": 7.4, "200 K": 13.8, "298 K": 17.4, "600 K": 22.1, "1000 K": 23.8}, "isochoric_specific_heat_at_298_K_J_per_g_K": 0.68, "mean_on_site_force_constant_N_per_m": {"Na": 61, "Sn": 454, "Si": 763, "O": 338, "F": 80}, "rms_displacement_along_one_axis_at_298_K_Å": {"Na": 0.127, "Sn": 0.068, "Si": 0.076, "O": 0.103, "F": 0.125}, "rms_displacement_along_one_axis_at_0_K_Å": {"Na": 0.068, "Sn": 0.031, "Si": 0.042, "O": 0.059, "F": 0.069}, "rms_displacement_by_axis_at_298_K_Å": {"Na": {"a": 0.134, "b": 0.136, "c": 0.117}, "Sn": {"a": 0.067, "b": 0.068, "c": 0.066}, "Si": {"a": 0.072, "b": 0.077, "c": 0.079}, "O": {"a": 0.101, "b": 0.105, "c": 0.103}, "F": {"a": 0.132, "b": 0.121, "c": 0.13}}}, "ground_state": {"method": "r²SCAN", "program": "dft", "energy_above_hull_meV_per_atom": 0, "magnetic_order": "none"}, "notes_on_the_results": {"notes": ["The zone's boundary is listed only where a wave doubles the cell. The softest mode there has 66% of its kinetic energy on O, 15% on Sn and 13% on Na. O moves furthest."]}, "run_times": {"this_property": ["r²SCAN single point (34 atoms, 32 k-points): 36 s on 4 vCPUs (Intel Xeon).", "r²SCAN single point, 242 runs: from 9 s (34 atoms, 32 k-points) to 32 s (68 atoms, 16 k-points) on 16 vCPUs, summing to 81 min.", "r²SCAN DFPT permittivity and Born charges with their ground state (34 atoms, 24 k-points, further k-points of its own for the field's response): 26 s on 16 vCPUs (AMD EPYC).", "phonopy, phonon spectrum and thermal properties from given force constants (34 atoms): 10 s on 4 vCPUs (AMD EPYC).", "phonopy, phonon density of states from given force constants (34 atoms): 4 s on 4 vCPUs (AMD EPYC).", "phonopy, phonon dispersion from given force constants (34 atoms): 2 s on 4 vCPUs (AMD EPYC).", "Together these used 22 vCPU-hours."]}}